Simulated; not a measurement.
{"formula": "Ca3Ga3TaSi2O14", "space_group": "P321", "property": "the elastic constants, and the bulk, shear and Young's moduli", "method": {"name": "small strains, starting from the crystal as relaxed in revPBE+D3", "program": "our DFT code", "run_in": "revPBE+D3", "as_run": ["Our DFT code strained the relaxed crystal, in revPBE+D3."], "in_general": "The cell is strained slightly along each independent direction, its atoms are relaxed, and the elastic constants are read from the stresses, in the ground state's own method and magnetic order. The moduli are Hill's means for a dense polycrystal at 0 K. They say how a perfect crystal gives at first, and nothing of when it yields or breaks. Our DFT code, VASP or ABINIT gives the forces and stresses, and our own scripts fit the constants to them. Outside our DFT code they also relax the atoms, and they correct VASP's stress for its cutoff."}, "notes": ["Our DFT code strained the relaxed crystal, in revPBE+D3."], "structure": {"cell": {"a": 8.132, "c": 5.003}, "sites": [["Ca", "3e", 0.4244, 0, 0], ["Ga", "3f", 0.7457, 0, 0.5], ["Ta", "1a", 0, 0, 0], ["Si", "2d", "1/3", "2/3", 0.551], ["O", "2d", "1/3", "2/3", 0.2296], ["O", "6g", 0.0825, 0.2259, 0.2357], ["O", "6g", 0.1545, 0.6779, 0.6934]], "relaxed_in": "revPBE+D3", "starting_structure": "a measured one from the Crystallography Open Database"}, "values": {"bulk_modulus_in_GPa": 103, "shear_modulus_in_GPa": 39, "Young's_modulus_in_GPa": 103}, "notes_on_the_results": {"notes": ["Elastic constants in GPa (atoms relaxed under strains of about 1%, x along a and y in the plane of a and b): C₁₁ = 147, C₁₂ = 71.1, C₁₃ = 73.8, C₃₃ = 214, C₄₄ = 31.7, C₁₄ = −0.4.", "A polycrystal, by Hill's mean: bulk modulus 103 GPa, shear modulus 38.5 GPa, Young's modulus 103 GPa, Poisson's ratio 0.33."]}, "run_times": {"this_calculation": ["Our DFT code, revPBE+D3 relaxation in a fixed cell for the elastic constants, 4 runs (23 atoms, 72 k-points): from 34 s (9 steps) to 64 s (8 steps) on 16 vCPUs, summing to 3.2 min.", "Our DFT code, revPBE+D3 relaxation in a fixed cell for the elastic constants (23 atoms, 72 k-points, 3 steps): 33 s on 4 vCPUs (Intel Xeon).", "Together these used 53 vCPU-minutes."]}}